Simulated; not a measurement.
{"formula": "ZnSbO2Cl", "space_group": "P2_1/m", "property": "orbital make-up of the electronic states", "method": {"name": "r²SCAN+rVV10, with Löwdin's projections of the states", "program": "our DFT code", "known_error": "In our tests on 61 crystals, our DFT code and VASP agreed within 0.05 eV on a centre and 1 point on a share nine times in ten, but another choice of orbitals often changes a share by 10 to 60% of itself, and typically moves a centre by 0.1 eV, or by 0.3 for an early metal's d and 0.7 for a metal's p."}, "notes": ["Our DFT code projects the states on free atoms' orbitals, made orthogonal by Löwdin's method, and our own script averages over energy, so counts and shares are approximate.", "A shell's centre is the mean energy of the middle 80% of its filled states, over all its element's atoms, and its marks are the means around their 10% and 90% points. Its count includes its share of the bonds, so a formally empty shell has one too.", "What a shell has below the lowest energy that is counted, as in the 2s bands of N, O and F, is left out, so its count can be short.", "In our tests against measurement (in arXiv:1505.05245 and arXiv:2007.11150), r²SCAN put the d states of Zn and Cd 1.6 to 3.2 eV too high.", "Energies are from the valence-band top, and states are counted down to −12 eV, or −17 for Zn 3d and Sb 5s. A shell may have gaps between its marks, so its centre is a mean and needn't be a level. Weight in a distant band can pull a mark far out, and the centre too.", "The shares of the highest filled and the lowest empty state are means over any states that are degenerate with them. Those within 0.3 eV can differ, since a flatter band nearby can outweigh that state.", "These states are calculated without spin–orbit coupling, which would split Sb 5p.", "The remaining notes are on the crystal's structure and ground state.", "The gap in r²SCAN+rVV10 is typically 20 to 30% too narrow, by our tests."], "caution": "Some of these results are doubtful; see the notes after them.", "structure": {"cell": {"a": 5.726, "b": 3.95, "c": 7.18, "beta": 83.29}, "sites": [["Zn", "2e", 0.1276, 0.25, 0.1093], ["Sb", "2e", 0.2001, 0.25, 0.6034], ["O", "2e", 0.0052, 0.25, 0.8564], ["O", "2e", 0.9536, 0.25, 0.4031], ["Cl", "2e", 0.5005, 0.25, 0.182]], "relaxed_in": "r²SCAN+rVV10", "starting_structure": "a calculated one, made by putting other elements into a structure from the Materials Project or the Crystallography Open Database and relaxing it with the learned potential PET-OMat"}, "values": {"filled_shells": {"Zn 3d": {"electrons_per_atom": 10.0, "centre_eV": -5.48, "lower_mark_eV": -6.2, "upper_mark_eV": -3.6}, "Sb 5s": {"electrons_per_atom": 1.6, "centre_eV": -6.36, "lower_mark_eV": -9.6, "upper_mark_eV": -0.6}, "Sb 5p": {"electrons_per_atom": 1.5, "centre_eV": -3.95, "lower_mark_eV": -6.5, "upper_mark_eV": -0.8}, "O 2p": {"electrons_per_atom": 5.1, "centre_eV": -3.78, "lower_mark_eV": -7.2, "upper_mark_eV": -1.4}, "Cl 3p": {"electrons_per_atom": 5.6, "centre_eV": -2.51, "lower_mark_eV": -5.0, "upper_mark_eV": -0.9}}, "shares_within_0.3_eV_of_the_valence_band_top_percent": {"Cl 3p": 39, "O 2p": 27, "Sb 5s": 19, "Sb 5p": 11, "Zn 3d": 1, "the rest": 3}, "shares_within_0.3_eV_of_the_conduction_band_bottom_percent": {"Sb 5p": 39, "Cl 3p": 6, "O 2p": 5, "Sb 5s": 1, "the rest": 48}, "shares_of_the_highest_filled_state_percent": {"Cl 3p": 46, "O 2p": 23, "Sb 5s": 18, "Sb 5p": 9, "Zn 3d": 1, "the rest": 2}, "shares_of_the_lowest_empty_state_percent": {"Sb 5p": 42, "Cl 3p": 7, "O 2p": 3, "Sb 5s": 1, "the rest": 48}}, "ground_state": {"method": "r²SCAN+rVV10", "program": "our DFT code", "energy_above_hull_meV_per_atom": 14, "magnetic_order": "none"}, "notes_on_the_results": {"notes": ["The rest of the states lies in shells that aren't named, such as most elements' outer s, or in no orbital, as between the atoms. At the conduction-band bottom it is so large that the named shells are a poor description. Most metals' empty p shells aren't projected on, so their neighbours' counts and shares take in part of that weight."]}, "run_times": {"this_property": ["Our DFT code, r²SCAN+rVV10 single point with density of states (10 atoms, 140 k-points, 1,120-point k-mesh for the density of states): 19 s on 16 vCPUs (AMD EPYC)."]}}